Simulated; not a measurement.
{"formula": "Ba2SiSe4", "space_group": "Ama2", "property": "effective masses", "method": {"name": "r²SCAN+rVV10 without spin–orbit coupling or phonons, as the bare bands' conductivity masses, averaged over each edge's carriers at 300 K", "program": "The DFT code and BoltzTraP2 26.3.1", "known_error": "In our tests against HSE06 with spin–orbit coupling, r²SCAN's mean masses were 8% off for the electrons of 12 semiconductors and 13% off for the holes of nine, which were mostly too light."}, "notes": ["A carrier's mass is the harmonic mean over directions.", "The distance to the next band is the least at one k-point, among the states within 0.1 eV of the edge.", "Coordinates of k are in the reciprocal axes of the conventional cell.", "The remaining notes are on the crystal's structure and ground state.", "The gap in r²SCAN+rVV10 is typically 20 to 30% too narrow, by our tests."], "caution": "Some of these results are doubtful; see the notes after them.", "structure": {"cell": {"a": 10.516, "b": 10.89, "c": 7.701}, "sites": [["Ba", "4a", 0, 0, 0], ["Ba", "4b", 0.25, 0.1855, 0.4419], ["Si", "4b", 0.25, 0.2772, 0.9598], ["Se", "4b", 0.25, 0.0911, 0.823], ["Se", "4b", 0.25, 0.4203, 0.7409], ["Se", "8c", 0.0703, 0.2917, 0.1252]], "relaxed_in": "r²SCAN+rVV10", "starting_structure": "a calculated one from the Open Quantum Materials Database"}, "values": {"electron_mass_mₑ": 0.62, "electron_masses_by_direction_mₑ": {"along c": 0.43, "along a": 0.68, "along b": 0.94}, "electron_density_of_states_mass_mₑ": 0.64, "effective_density_of_conduction_states_at_300_K_per_cm3": 1.3e+19, "conduction_bottom_at": "zone-boundary point k = (0, 1, 0)", "distance_to_the_next_conduction_band_eV": 0.13, "hole_mass_mₑ": 1.8, "hole_masses_by_direction_mₑ": {"along c": 1.7, "along b": 1.8, "along a": 1.9}, "hole_density_of_states_mass_mₑ": 2.9, "effective_density_of_valence_states_at_300_K_per_cm3": 1.3e+20, "valence_top_at": "zone-boundary point k = (0.5, 0.5, 0.5)", "distance_to_the_next_valence_band_eV": 0.0}, "ground_state": {"method": "r²SCAN+rVV10", "program": "dft", "energy_above_hull_meV_per_atom": 56, "magnetic_order": "none"}, "notes_on_the_results": {"notes": ["With spin–orbit coupling the valence top is at Γ, so the holes' masses may differ from these.", "The remaining notes are on the crystal's structure and ground state.", "The crystal lies 56 meV per atom above another structure of this formula, one from the Materials Project in space group P2_1/m."]}, "run_times": {"this_property": ["r²SCAN+rVV10 single point with band energies, 6 runs (14 atoms, 32 k-points): from 13 s (bands at 32 k-points) to 55 s (bands at 320 k-points) on 16 vCPUs (AMD EPYC), summing to 4.0 min.", "BoltzTraP2, band interpolation and Boltzmann transport (14 atoms, 8 bands, 509 irreducible k-points): 17 s on 4 vCPUs (AMD EPYC).", "Together these used 65 vCPU-minutes."]}}